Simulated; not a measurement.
{"material": "amorphous SiO₂/largely crystalline HfO₂ with an oxide layer of Lu, at 3.6×10¹⁴ cations/cm²", "family": "thinner and thicker dipole layers between amorphous silica and largely crystalline hafnia", "design": {"dopant": "Lu", "codopant": null, "share": 50, "cations": 4}, "added_cations_1e14_per_cm2": {"Lu": 3.63}, "method": "Learned potentials made this structure. NEP89 quenched the two films, and PET-MAD relaxed them, and then, with every mass set to 25 u, melted the middle of the stack at 5000 K, held it at 3200 K for 4.5 ps, cooled it to 1400 K in 9 ps and then to 100 K, and relaxed it. r²SCAN at 500 eV (PAW, Γ point, dipole correction) then relaxed it for up to 12 steps, towards 0.12 eV/Å. Atoms tagged 0 stayed where the potentials put them, and those tagged 2 moved as one body. The undoped stacks' and crystalline oxides' values were calculated beforehand in the DFT code, with the same PAW files. A threshold shift is the vacuum step of a blank, which is the same stack with a layer of HfO₂, less this stack's. The blank's layer has as many cations as this one. What HSE06 adds to the blank is taken from a blank with eight. No cell was tested for whether bonds still join the silica to the hafnia.", "check_against_measurements": "At this dose the method failed its check. With La, Al and Y, mean shifts from the blank were 0.165 V off, where predicting no shift gives 0.166, though the three came out in the measured order. From the stack with no layer, which wasn't the check's zero, they were 0.05 V off. The measured values were interpolated or scaled from other doses, and the other elements and quantities are unchecked at this one. No measured shift was compared for Lu.", "limits": "There is no silicon channel, gate metal or fixed charge, and the layer was put at the interface by hand. The potentials have no explicit long-range electrostatics. PET-MAD's energies favour large dipoles more than r²SCAN's do, so it probably exaggerates differences between layers. The slab's free faces can set its gap. The melt's height is fixed by an assumed volume for each oxide, which the added thickness mostly repeats.", "note": "This is one small glass. Its step scatters from glass to glass by 0.6 to 1.2 V, depending on the layer, so only the mean of many is a prediction. A state's shares are as the DFT code divides it among the atoms, and another division would give other shares.", "zero_of_the_shifts": "The blank only adds HfO₂ to HfO₂, which should shift nothing, yet its vacuum step lies 0.21 ± 0.05 V from that of the stack with no layer, for an unknown cause. So the zero of these shifts is unsure by about that much, and those from the blank were mostly more negative than the measured ones. This layer's mean shift is negative from the blank and positive from the stack with no layer, so the calculation doesn't show which way it moves a threshold.", "threshold_shift_of_all_cells_V": {"mean": -0.047, "standard_error": 0.087, "cells": 128, "mean_from_the_stack_with_no_layer": 0.166}, "r2SCAN": {"vacuum_step_hafnia_less_silica_eV": -1.887, "slab_gap_eV": 4.079, "highest_filled_state_shares": {"O": 0.94, "Si": 0.03, "Hf": 0.0, "Lu": 0.02}, "lowest_empty_state_shares": {"O": 0.39, "Si": 0.0, "Hf": 0.61, "Lu": 0.0}, "threshold_shift_V": 0.9, "largest_force_left_eV_per_angstrom": 0.066, "dopants": {"Lu": {"effective_coordination_number": 5.27, "oxygen_bond_angstrom": 2.176, "share_of_its_oxygens_on_Si": 0.32, "share_of_its_oxygens_on_Hf": 0.82}}, "Si_O_Si_bridges": 41, "oxygens_on_one_Si": 14, "O_O_bonds": 0}, "structure_from_the_learned_potentials": {"cell_angstrom": [10.5, 10.5, 28.0], "elements": "O O Si O O O O O O Si Si O Si Si Si O O O Si O O O Si O O O Si Si O O Si O O O Si O Si O O Si O O O O O Si O Si O Si Si O O Si Si Si O O O O O Si O O O O Si Si O O O O Hf Hf O Hf O O Hf O Hf O O Hf Hf O Hf O Hf O O O O O O Hf O O O O O Hf O Hf O O Hf Hf O O Hf O O O O O O O O O Hf O O O O Hf O O Hf Hf Hf O O Hf O Hf Hf O O O O O Hf O Lu O O O O Lu Lu Lu O O", "tags": "1000010001111101010001000001111010010001110111011001110010010001001010101112121211112221212222111111221111212121222121221211221211112222222211221111111111", "positions_angstrom": [[5.24, 4.551, 10.295], [2.27, 1.735, 8.508], [4.449, 5.534, 6.31], [8.019, 7.15, 5.318], [8.524, 3.012, 6.542], [10.498, 6.797, 10.867], [5.318, 6.712, 5.569], [0.569, 9.319, 8.758], [6.514, 10.289, 7.808], [2.843, 0.736, 9.707], [2.932, 7.304, 11.809], [6.043, 8.612, 10.022], [9.784, 9.366, 15.398], [3.364, 10.36, 11.861], [6.81, 8.898, 8.625], [9.037, 5.959, 13.115], [5.598, 1.404, 5.945], [8.329, 9.103, 9.207], [6.651, 0.181, 6.21], [6.735, 7.722, 7.515], [9.37, 0.597, 7.961], [6.316, 0.463, 14.678], [8.494, 4.187, 7.655], [1.124, 5.967, 8.433], [9.398, 8.479, 7.008], [2.342, 7.92, 7.286], [1.857, 1.486, 6.92], [9.901, 3.764, 10.312], [3.456, 0.138, 13.45], [1.876, 7.439, 13.004], [9.116, 6.278, 11.561], [7.057, 4.287, 8.355], [5.526, 4.369, 12.982], [2.818, 5.676, 6.216], [5.484, 4.293, 8.7], [1.884, 2.764, 13.884], [4.62, 2.615, 6.443], [8.17, 0.663, 5.773], [8.886, 5.684, 7.238], [6.736, 8.067, 11.411], [9.705, 2.783, 14.836], [3.709, 5.923, 12.146], [1.88, 10.378, 6.688], [1.918, 0.378, 11.123], [9.907, 2.526, 11.342], [1.124, 6.014, 10.031], [4.791, 5.529, 7.905], [1.83, 3.996, 14.9], [6.0, 6.7, 11.818], [1.972, 9.331, 7.921], [1.638, 6.504, 6.967], [8.781, 4.888, 10.752], [10.314, 0.244, 14.698], [5.158, 5.323, 11.742], [9.27, 1.555, 6.638], [6.573, 7.714, 5.896], [2.416, 6.941, 10.324], [0.367, 1.914, 6.361], [4.869, 4.063, 5.71], [6.798, 9.245, 12.561], [4.868, 2.918, 8.044], [9.285, 6.987, 6.356], [3.149, 9.836, 8.913], [8.226, 7.566, 11.191], [9.59, 3.572, 8.683], [6.321, 9.27, 5.423], [6.856, 9.492, 14.17], [9.541, 9.507, 8.264], [4.166, 0.807, 10.73], [3.066, 2.214, 6.123], [0.916, 4.448, 10.445], [0.346, 6.641, 5.965], [4.991, 4.268, 18.593], [8.493, 4.341, 18.558], [10.028, 3.163, 17.962], [3.092, 0.706, 21.145], [2.793, 8.683, 18.458], [8.342, 9.798, 20.666], [4.679, 9.744, 18.57], [6.59, 7.393, 22.68], [10.174, 1.765, 16.444], [7.036, 3.392, 15.123], [1.518, 6.081, 16.953], [4.132, 9.668, 15.057], [10.091, 5.954, 21.156], [3.088, 4.58, 22.63], [8.345, 3.289, 22.253], [10.086, 0.424, 19.096], [4.843, 8.541, 22.25], [5.254, 8.112, 17.639], [1.343, 7.07, 20.864], [4.84, 1.824, 20.86], [4.842, 7.072, 20.862], [3.09, 9.83, 22.613], [2.941, 8.188, 15.572], [8.348, 10.03, 18.407], [4.975, 5.489, 16.999], [1.587, 3.375, 16.433], [10.031, 9.58, 17.03], [7.88, 8.256, 17.834], [10.09, 7.392, 22.679], [3.092, 5.953, 21.157], [1.43, 0.749, 16.899], [1.36, 4.66, 18.345], [3.688, 8.76, 11.717], [8.43, 5.43, 16.933], [6.591, 5.956, 21.154], [5.286, 4.612, 14.934], [10.096, 2.139, 22.673], [6.636, 3.152, 18.094], [8.342, 8.544, 22.251], [6.657, 5.686, 18.982], [8.347, 4.548, 20.674], [1.346, 1.824, 20.854], [1.337, 9.795, 20.666], [6.482, 0.226, 18.924], [6.594, 9.836, 22.622], [3.095, 5.757, 19.078], [4.847, 9.796, 20.667], [10.096, 4.582, 22.631], [1.308, 10.005, 18.454], [3.092, 2.136, 22.68], [10.131, 5.528, 19.08], [8.273, 1.076, 16.93], [4.837, 4.546, 20.674], [4.841, 3.289, 22.255], [4.722, 2.917, 16.086], [6.592, 4.582, 22.625], [1.501, 6.837, 14.826], [6.5, 1.889, 16.188], [6.801, 6.746, 17.122], [3.181, 3.371, 18.585], [8.34, 7.073, 20.862], [10.094, 0.704, 21.147], [6.592, 2.142, 22.676], [1.342, 8.539, 22.251], [6.592, 0.707, 21.148], [3.094, 7.39, 22.682], [10.091, 9.834, 22.622], [8.343, 1.824, 20.86], [6.676, 6.037, 15.188], [3.061, 0.604, 18.992], [1.344, 3.288, 22.252], [1.342, 4.544, 20.671], [0.227, 1.805, 13.123], [10.489, 7.982, 15.055], [4.538, 0.256, 16.737], [0.593, 5.036, 14.62], [8.233, 9.154, 14.928], [3.395, 6.983, 17.395], [3.125, 1.95, 17.124], [8.73, 4.857, 14.803], [3.135, 5.022, 14.885], [5.657, 8.535, 14.742]]}, "structure_after_r2SCAN": {"cell_angstrom": [10.5, 10.5, 28.0], "elements": "O O Si O O O O O O Si Si O Si Si Si O O O Si O O O Si O O O Si Si O O Si O O O Si O Si O O Si O O O O O Si O Si O Si Si O O Si Si Si O O O O O Si O O O O Si Si O O O O Hf Hf O Hf O O Hf O Hf O O Hf Hf O Hf O Hf O O O O O O Hf O O O O O Hf O Hf O O Hf Hf O O Hf O O O O O O O O O Hf O O O O Hf O O Hf Hf Hf O O Hf O Hf Hf O O O O O Hf O Lu O O O O Lu Lu Lu O O", "tags": "1000010001111101010001000001111010010001110111011001110010010001001010101112121211112221212222111111221111212121222121221211221211112222222211221111111111", "positions_angstrom": [[5.182, 4.545, 10.259], [2.27, 1.735, 8.508], [4.449, 5.534, 6.31], [8.019, 7.15, 5.318], [8.524, 3.012, 6.542], [10.556, 6.643, 10.861], [5.318, 6.712, 5.569], [0.569, 9.319, 8.758], [6.514, 10.289, 7.808], [2.84, 0.736, 9.691], [2.986, 7.308, 11.7], [6.028, 8.528, 9.982], [9.79, 9.077, 15.201], [3.424, 10.328, 11.809], [6.81, 8.898, 8.625], [8.933, 6.108, 13.035], [5.598, 1.404, 5.945], [8.322, 9.146, 9.223], [6.651, 0.181, 6.21], [6.735, 7.722, 7.515], [9.37, 0.597, 7.961], [6.383, 0.184, 14.478], [8.494, 4.187, 7.655], [1.124, 5.967, 8.433], [9.398, 8.479, 7.008], [2.342, 7.92, 7.286], [1.857, 1.486, 6.92], [10.055, 3.598, 10.255], [3.531, 0.057, 13.395], [1.818, 7.5, 12.764], [9.143, 6.112, 11.463], [7.057, 4.287, 8.355], [5.506, 4.184, 12.81], [2.818, 5.676, 6.216], [5.484, 4.293, 8.7], [1.928, 2.483, 13.586], [4.62, 2.615, 6.443], [8.17, 0.663, 5.773], [8.886, 5.684, 7.238], [6.846, 7.866, 11.238], [9.73, 2.554, 14.435], [3.743, 5.953, 12.173], [1.88, 10.378, 6.688], [1.932, 0.318, 11.128], [10.127, 2.221, 11.053], [1.204, 5.915, 10.011], [4.791, 5.529, 7.905], [1.827, 3.761, 14.54], [6.035, 6.62, 11.827], [1.972, 9.331, 7.921], [1.638, 6.504, 6.967], [8.952, 4.571, 10.962], [10.274, -0.044, 14.484], [5.148, 5.281, 11.707], [9.27, 1.555, 6.638], [6.573, 7.714, 5.896], [2.509, 6.845, 10.238], [0.367, 1.914, 6.361], [4.869, 4.063, 5.71], [7.204, 9.037, 12.342], [4.868, 2.918, 8.044], [9.285, 6.987, 6.356], [3.149, 9.836, 8.913], [8.159, 7.133, 10.696], [9.59, 3.572, 8.683], [6.321, 9.27, 5.423], [6.959, 9.242, 13.932], [9.541, 9.507, 8.264], [4.16, 0.836, 10.698], [3.066, 2.214, 6.123], [1.046, 4.33, 10.373], [0.346, 6.641, 5.965], [4.98, 4.021, 18.189], [8.496, 4.172, 18.202], [10.005, 2.994, 17.613], [3.089, 0.519, 20.769], [2.829, 8.501, 18.143], [8.338, 9.611, 20.29], [4.676, 9.577, 18.207], [6.587, 7.206, 22.303], [10.196, 1.625, 16.071], [7.012, 3.11, 14.906], [1.525, 5.881, 16.578], [4.257, 9.4, 14.839], [10.088, 5.767, 20.78], [3.084, 4.392, 22.254], [8.342, 3.102, 21.876], [10.103, 0.258, 18.737], [4.84, 8.354, 21.874], [5.235, 8.046, 17.067], [1.34, 6.883, 20.488], [4.837, 1.637, 20.483], [4.839, 6.885, 20.485], [3.086, 9.643, 22.237], [2.966, 7.963, 15.228], [8.363, 9.823, 18.099], [4.979, 5.36, 16.696], [1.519, 3.165, 16.079], [10.082, 9.197, 16.829], [7.836, 8.038, 17.653], [10.087, 7.205, 22.303], [3.089, 5.766, 20.78], [1.389, 0.522, 16.549], [1.348, 4.487, 17.994], [3.768, 8.746, 11.609], [8.442, 5.255, 16.566], [6.588, 5.769, 20.777], [5.304, 4.373, 14.753], [10.092, 1.952, 22.297], [6.733, 2.955, 17.863], [8.339, 8.356, 21.875], [6.641, 5.51, 18.612], [8.344, 4.361, 20.297], [1.343, 1.636, 20.478], [1.334, 9.608, 20.29], [6.487, 0.069, 18.53], [6.591, 9.648, 22.246], [3.071, 5.578, 18.718], [4.844, 9.609, 20.291], [10.093, 4.395, 22.254], [1.274, 9.766, 18.093], [3.088, 1.949, 22.303], [10.137, 5.372, 18.716], [8.336, 0.859, 16.606], [4.834, 4.359, 20.298], [4.838, 3.102, 21.878], [4.797, 2.817, 16.146], [6.589, 4.395, 22.248], [1.503, 6.634, 14.496], [6.514, 1.618, 16.026], [6.808, 6.575, 16.789], [3.118, 3.187, 18.278], [8.337, 6.886, 20.486], [10.09, 0.517, 20.77], [6.588, 1.955, 22.299], [1.339, 8.352, 21.875], [6.588, 0.52, 20.772], [3.091, 7.203, 22.306], [10.088, 9.646, 22.245], [8.34, 1.636, 20.484], [6.669, 5.803, 14.885], [3.063, 0.419, 18.622], [1.341, 3.101, 21.876], [1.339, 4.357, 20.295], [0.352, 1.397, 12.79], [10.478, 7.712, 14.793], [4.586, 0.159, 16.426], [0.624, 4.817, 14.178], [8.204, 8.858, 14.886], [3.392, 6.808, 17.05], [3.067, 1.756, 16.816], [8.71, 4.627, 14.466], [3.163, 4.718, 14.62], [5.695, 8.272, 14.258]]}, "run_times": ["melt and quench of 2 cells with the learned potential PET-MAD, 64 runs (154 atoms): 1,735 to 4,875 s each on 4 vCPUs (AMD EPYC, Intel Xeon).", "r²SCAN relaxation, 128 runs (154 atoms): 93 to 988 s each on 16 vCPUs (AMD EPYC, Intel Xeon).", "HSE06 single point, 4 runs (154 atoms): 385 to 633 s each on 16 vCPUs (AMD EPYC, Intel Xeon)."]}